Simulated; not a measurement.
{"formula": "Ag3AsS3", "space_group": "R3c", "property": "Seebeck coefficient against doping and temperature", "of": {"carriers": "electrons"}, "method": {"name": "Boltzmann equation at a constant relaxation time, on r²SCAN's bands with spin–orbit coupling", "program": "The DFT code and BoltzTraP2 26.3.1"}, "notes": ["BoltzTraP2 interpolated the bands from 130 k-points that symmetry leaves distinct, and misses further points near the edges by about 4 meV.", "Each mass is that of one parabolic band with as many electrons and the same conductivity or Seebeck coefficient.", "The values without an axis are for grains of all orientations side by side.", "While one sign of carrier conducts, the coefficient depends on how the relaxation time changes with energy, and not on its length. The second set of values has scattering in proportion to the density of states, which in doped crystals missed measurements by more, nearly always falling short, and sometimes had the wrong sign.", "Doping only moves the Fermi level in the static crystal's bands, which is crude at 10²¹ per cm³. Phonon drag and polarons are left out, and whether the crystal can be so doped or so heated isn't calculated.", "The remaining notes are on the crystal's structure and ground state.", "r²SCAN puts Cu's and Ag's filled d levels too high, so such a compound's gap is typically 0.6 to 1.1 eV too narrow, and can close."], "caution": "Some of these results are doubtful; see the notes after them.", "values": {"net_doping_per_cm3": [1e+18, 1e+19, 1e+20, 1e+21], "seebeck_coefficient_microvolt_per_K": {"300 K": [-524, -330, -161, -57], "600 K": [-642, -444, -255, -95], "900 K": [-698, -501, -306, -126]}, "seebeck_coefficient_with_scattering_by_density_of_states_microvolt_per_K": {"300 K": [-446, -252, -89, -16], "600 K": [-552, -355, -169, -44], "900 K": [-612, -420, -228, -72]}, "seebeck_coefficient_by_axis_microvolt_per_K": {"a": {"300 K": [-524, -329, -160, -50], "600 K": [-636, -439, -249, -83], "900 K": [-687, -491, -295, -112]}, "c": {"300 K": [-526, -332, -164, -72], "600 K": [-655, -458, -270, -119], "900 K": [-719, -522, -327, -149]}}, "conductivity_over_relaxation_time_1e18_per_ohm_m_s": {"300 K": [0.054, 0.54, 5.2, 40], "600 K": [0.047, 0.47, 4.5, 35], "900 K": [0.039, 0.39, 3.8, 31]}, "conductivity_over_relaxation_time_by_axis_1e18_per_ohm_m_s": {"a": {"300 K": [0.058, 0.57, 5.5, 41], "600 K": [0.049, 0.49, 4.7, 35], "900 K": [0.039, 0.39, 3.8, 29]}, "c": {"300 K": [0.047, 0.47, 4.6, 38], "600 K": [0.043, 0.42, 4.2, 37], "900 K": [0.038, 0.38, 3.8, 34]}}, "undoped_seebeck_coefficient_microvolt_per_K": {"900 K": 5}, "undoped_seebeck_coefficient_with_scattering_by_density_of_states_microvolt_per_K": {"900 K": 537}, "undoped_seebeck_coefficient_by_axis_microvolt_per_K": {"a": {"900 K": 109}, "c": {"900 K": -317}}, "undoped_conductivity_over_relaxation_time_1e18_per_ohm_m_s": {"900 K": 0.0021}, "undoped_conductivity_over_relaxation_time_by_axis_1e18_per_ohm_m_s": {"a": {"900 K": 0.0023}, "c": {"900 K": 0.0015}}, "undoped_carriers_of_each_sign_per_cm3": {"900 K": 2.5e+16}, "fermi_level_above_the_conduction_band_bottom_eV": {"300 K": [-0.09, -0.03, 0.05, 0.2], "600 K": [-0.25, -0.13, 0.0, 0.18], "900 K": [-0.43, -0.25, -0.07, 0.16]}, "conductivity_mass_in_electron_masses": {"300 K": [0.52, 0.52, 0.54, 0.7], "600 K": [0.6, 0.61, 0.62, 0.8], "900 K": [0.73, 0.73, 0.75, 0.92]}, "seebeck_mass_in_electron_masses": {"300 K": [1.3, 1.3, 1.5, 1.9], "600 K": [1.6, 1.6, 1.6, 1.7], "900 K": [1.6, 1.6, 1.7, 1.6]}, "highest_power_factor_over_relaxation_time_1e10_W_per_m_K2_s": {"300 K": 17, "600 K": 40, "900 K": 54}, "doping_at_that_power_factor_per_cm3": {"300 K": 4e+20, "600 K": 4e+20, "900 K": 5e+20}, "seebeck_coefficient_at_that_power_factor_microvolt_per_K": {"300 K": -90, "600 K": -150, "900 K": -172}, "with_a_coefficient_of_at_least_100_microvolt_per_K": {"highest_power_factor_over_relaxation_time_1e10_W_per_m_K2_s": {"300 K": 16}, "doping_at_that_power_factor_per_cm3": {"300 K": 3e+20}, "seebeck_coefficient_at_that_power_factor_microvolt_per_K": {"300 K": -101}}, "gap_of_these_bands_eV": 1.33}, "structure": {"cell": {"a": 10.733, "c": 9.138}, "sites": [["Ag", "18b", 0.0374, 0.4135, 0], ["As", "6a", 0, 0, 0.1167], ["S", "18b", 0.2155, 0.0996, 0.9971]], "relaxed_in": "r²SCAN", "starting_structure": "a measured one from the Crystallography Open Database"}, "ground_state": {"method": "r²SCAN", "program": "dft", "energy_above_hull_meV_per_atom": 0, "magnetic_order": "none"}, "notes_on_the_results": {"notes": ["The bands have a gap of 1.33 eV, against a gap of 1.34 eV without spin–orbit coupling.", "Within 0.3 eV of their bottom, the conduction bands have minima at the zone-boundary point k = (0.5, 0.5, 0) (3 valleys), at a point near k = (0, 0, 0.65) (2 valleys, 0.06 eV higher), at a point near k = (0.47, 0.02, 0.1) (6 valleys, with one spin, 0.13 eV higher) and at a point near k = (0.47, 0.02, 0.1) (6 valleys, with one spin, 0.17 eV higher). Here k is in the reciprocal axes of the conventional cell. Valleys with a barrier of under 15 meV between them count as one. Where the coupling parts the spins, a valley that is named for a point may lie beside it.", "The undoped values hang on the gap, and the coefficient above all on the assumption that electrons and holes have the same relaxation time. At 900 K they hold only for a perfect crystal, since a real one's defects can outnumber so few carriers. At 300 and 600 K the gap is too wide for the sums to give them.", "The highest power factor is sought among the dopings of 10¹⁷ to 10²¹ per cm³ that give the coefficient the carriers' own sign, and leave the Fermi level within 0.5 eV of the gap. At 300 K its coefficient is under 100 μV/K in size, so the carriers' own conduction of heat would leave a poor thermoelectric."], "on_the_method": {"known_error": "In our only tests with gaps over 1 eV in r²SCAN, on three oxides and TiCoSb, whose gaps reach 2.2 eV, it fell short of all 14 measured coefficients, typically by a third."}}, "run_times": {"this_property": ["r²SCAN+SOC single point with band energies, 3 runs (14 atoms, 54 k-points): from 34 s (bands at 24 k-points) to 89 s (bands at 101 k-points) on 16 vCPUs (AMD EPYC), summing to 2.8 min.", "BoltzTraP2, band interpolation and Boltzmann transport (14 atoms, 20 bands, 130 irreducible k-points): 4 s on 4 vCPUs (AMD EPYC).", "BoltzTraP2, band interpolation and search for valleys (14 atoms, 20 bands, 130 irreducible k-points): 2 s on 4 vCPUs (AMD EPYC).", "Together these used 45 vCPU-minutes."]}}